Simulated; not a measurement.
{"formula": "K2LaBiO4", "space_group": "P2/m", "property": "effective masses", "method": {"name": "r²SCAN without spin–orbit coupling or phonons, as the bare bands' conductivity masses, averaged over each edge's carriers at 300 K", "program": "The DFT code and BoltzTraP2 26.3.1", "known_error": "Without spin–orbit coupling, masses in compounds of Tl, Pb, Bi, Po or At can be far off, and in our tests on two lead chalcogenides were about four times the measured ones or more."}, "notes": ["A carrier's mass is the harmonic mean over directions.", "The distance to the next band is the least at one k-point, among the states within 0.1 eV of the edge.", "Spin–orbit coupling on its heavy atoms can change the masses markedly.", "Coordinates of k are in the reciprocal axes of the conventional cell.", "The remaining notes are on the crystal's structure and ground state.", "With spin–orbit coupling a gap in r²SCAN is usually too narrow, so it needn't be nearer the real one than the gap without."], "values": {"electron_mass_mₑ": 0.64, "electron_masses_by_direction_mₑ": {"along b": 0.3, "at 3° from [101]": 0.79, "along [10−1]": 8.7}, "electron_density_of_states_mass_mₑ": 1.1, "effective_density_of_conduction_states_at_300_K_per_cm3": 2.7e+19, "conduction_bottom_at": "zone-boundary point k = (0.5, 0, 0)", "distance_to_the_next_conduction_band_eV": 1.41, "hole_mass_mₑ": 1.3, "hole_masses_by_direction_mₑ": {"at 2° from a": 0.59, "along b": 1.9, "at 2° from the normal to the ab plane": 6.9}, "hole_density_of_states_mass_mₑ": 1.7, "effective_density_of_valence_states_at_300_K_per_cm3": 5.5e+19, "valence_top_at": "zone-boundary point k = (0, 0.5, 0.5)", "distance_to_the_next_valence_band_eV": 1.09}, "structure": {"cell": {"a": 6.297, "b": 3.659, "c": 6.573, "beta": 108.6}, "sites": [["K", "1a", 0, 0, 0], ["K", "1e", 0.5, 0.5, 0], ["La", "1f", 0, 0.5, 0.5], ["Bi", "1g", 0.5, 0, 0.5], ["O", "2m", 0.2335, 0, 0.6963], ["O", "2n", 0.2665, 0.5, 0.2989]], "relaxed_in": "r²SCAN", "starting_structure": "a calculated one from the Alexandria database"}, "ground_state": {"method": "r²SCAN", "program": "dft", "energy_above_hull_meV_per_atom": 57, "magnetic_order": "none"}, "notes_on_the_results": {"notes": ["The remaining notes are on the crystal's structure and ground state.", "Without spin–orbit coupling, a wide gap in r²SCAN of an oxide of Bi is typically within about 10% of the measured edge of absorption."]}, "run_times": {"this_property": ["r²SCAN single point with band energies (8 atoms, 60 k-points, bands at 113 k-points): 17 s on 4 vCPUs (Intel Xeon).", "r²SCAN single point with band energies, 4 runs (8 atoms, 60 k-points): from 3 s (bands at 281 k-points) to 10 s (bands at 320 k-points) on 16 vCPUs, summing to 29 s.", "BoltzTraP2, band interpolation and Boltzmann transport (8 atoms, 2 bands, 610 irreducible k-points): 10 s on 4 vCPUs (Intel Xeon).", "Together these used 9.5 vCPU-minutes."]}}